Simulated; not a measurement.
{"formula": "LaCo2Si2", "space_group": "I4/mmm", "property": "phonon-limited electrical resistivity", "method": {"name": "An attempt at harmonic phonons and their coupling to each spin's electrons by linear response in PBEsol, without spin–orbit coupling", "program": "dft", "known_error": "It leaves out magnons and disorder of the spins, and in our tests it gave 0.24 to 0.79 times the measured resistivities of seven magnets that are ordered at 300 K, and Fe's current a polarisation of 21%, against 77% measured in a film (arXiv:2412.20531)."}, "notes": ["It's in PBEsol since the DFT code's linear response in r²SCAN doesn't take magnets.", "The remaining notes are on the crystal's structure and ground state.", "r²SCAN can give a metal moments that are too large, or that the real one lacks, and can choose the wrong order."], "caution": "The crystal's structure or ground state is in some doubt; see the notes after the results.", "values": {"resistivity_300K_microohm_cm": null}, "structure": {"cell": {"a": 4.017, "c": 10.055}, "sites": [["La", "2a", 0, 0, 0], ["Co", "4d", 0, 0.5, 0.25], ["Si", "4e", 0, 0, 0.3578]], "relaxed_in": "r²SCAN", "starting_structure": "a calculated one from the Materials Project"}, "ground_state": {"method": "r²SCAN", "program": "dft", "energy_above_hull_meV_per_atom": 0, "magnetic_order": "antiferromagnetic"}, "notes_on_the_results": {"notes": ["No value is given. PBEsol loses its moments, so the response would be of another state than the ground state's. Either state may be the real one.", "The remaining notes are on the crystal's structure and ground state.", "In its magnetic order, a distortion strains the crystal by up to 1.3%, which is averaged out in the structure that is given."]}, "run_times": {"this_property": ["PBEsol single point, 2 runs (10 atoms): 8 s (72 k-points, spin-polarised) and 17 s (640 k-points) on 4 vCPUs (AMD EPYC).", "PBEsol single point (10 atoms, 640 k-points, spin-polarised): 10 s on 16 vCPUs (AMD EPYC).", "PBEsol relaxation (10 atoms, 240 k-points, spin-polarised, 7 steps): 12 s on 16 vCPUs (AMD EPYC).", "Together these used 7.5 vCPU-minutes."]}}